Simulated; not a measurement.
{"formula": "TaTe4I", "space_group": "P-1", "property": "point defect", "of": {"defect": "Ta vacancy"}, "method": {"name": "HSE06 supercell at one k-point, with the atoms held where r²SCAN+rVV10 left them after a search in PBEsol, and corrected for its size", "program": "VASP 6.6.1, with our DFT code for the band gap and the permittivities, and pydefect 0.10.1 for the correction"}, "notes": ["Only the nearest neighbours are listed, so longer bonds may be left out."], "caution": "Some of these results are doubtful; see the notes after them.", "structure": {"cell": {"a": 6.729, "b": 7.918, "c": 8.568, "alpha": 112.53, "beta": 102.53, "gamma": 101.03}, "sites": [["Ta", "2i", 0.2495, 0.0013, 0.4989], ["Te", "2i", 0.0315, 0.8773, 0.7069], ["Te", "2i", 0.1198, 0.3288, 0.6704], ["Te", "2i", 0.3836, 0.8568, 0.1916], ["Te", "2i", 0.4614, 0.7483, 0.5751], ["I", "2i", 0.2489, 0.4004, 0.0728]], "relaxed_in": "r²SCAN+rVV10", "starting_structure": "a calculated one from the Materials Project"}, "values": {"host_band_gap_eV": 0.68, "stable_charges": null, "transition_levels": [{"charges": "+3/0", "above_valence_band_eV": null, "below_conduction_band_eV": null}, {"charges": "0/-1", "above_valence_band_eV": null, "below_conduction_band_eV": null}]}, "ground_state": {"method": "r²SCAN+rVV10", "program": "our DFT code", "energy_above_hull_meV_per_atom": 0, "magnetic_order": "none"}, "notes_on_the_results": {"notes": ["Charges from +3 to −1 were calculated, in a supercell of 48 atoms whose images lie 11.3 Å apart. There, at one mean-value k-point, away from Γ, VASP relaxed 17 defect structures with PBEsol, and then, with r²SCAN+rVV10, the best at each charge that the defect held. A relaxation stops, often at its first step in the second functional, once it is predicted to gain under 4 meV more in the first or 8 meV in the second, and that gain is counted. One that runs out of steps may have up to 50 meV left. The size correction (after Kumagai and Oba) uses a static permittivity of 10 to 39 by axis, from our DFT code's perturbation theory with r²SCAN. That functional gives this crystal a direct gap of only 0.50 eV, so the permittivity is a rough one, from a coarse k-mesh that avoids the points of high symmetry.", "VASP then ran HSE06 on four of the defect's structures and on the perfect cell, with the atoms held. Those are the states that were stable in r²SCAN or might become so, and the hybrid hasn't tested any other charge. The valence-band top is the perfect cell's highest level, moved by r²SCAN's step from its k-point to the true top, and the gap of 0.7 eV is HSE06's by our DFT code. These values leave out spin–orbit coupling, which narrows the ground state's gap by 0.08 eV.", "As the Fermi level rises through the gap, the defect's charge seems to go from +3 to 0, then −1. (+3/0) isn't settled: at a charge of +2, its electron might trap itself in so polar a crystal, and no distortion that would trap it was calculated. Whatever that state's energy, the charges +3 and +1 cross 0.30 eV above the valence-band top and 0.37 eV below the conduction-band bottom. The charge of 0 may not be stable at all, since the state at a charge of +2 may lie lower. (0/−1) isn't settled, and came out 0.21 eV above the valence-band top and 0.47 eV below the conduction-band bottom.", "Counting from the valence-band top, the study from r²SCAN+rVV10's energies, in the same gap, has (+3/+1) unsettled at 0.15 eV; (+1/−1) at 0.24 eV.", "At a charge of 0, with one unpaired electron and 34% of the atoms' spin on one Te, its 8 nearest Te (at first 2.86 Å away) move by up to 0.4 Å outwards and 0.6 Å inwards, and its 2 nearest Ta (at first 3.36 Å away) move about 0.3 Å outwards. At a charge of −1, its 8 nearest Te (at first 2.86 Å away) move by up to 0.4 Å outwards and 0.5 Å inwards, and its 2 nearest Ta (at first 3.36 Å away) move about 0.35 Å outwards. At a charge of +3, one I atom nearby moves 1.7 Å, and then has 4 Te at 2.94 to 3.58 Å, and 8 atoms have between them formed 3 I–Te bonds of 2.94 to 3.22 Å and 2 Te–Te bonds of 3.05 to 3.26 Å.", "At a charge of +1 at least one starting structure didn't settle, or rearranged the whole cell, and is left out.", "These further numbers aren't settled. By HSE06's own states, at +3, +1, 0 and −1, (+3/0) lies 0.20 eV above the valence-band top.", "In r²SCAN another spin lay about as low at a charge of +3. The hybrid wasn't run with that spin, so such a charge may be more stable than it seems here.", "The remaining notes are on the crystal's structure and ground state.", "In r²SCAN+rVV10, a gap as narrow as this crystal's is often half the real one, or less."], "on_the_method": {"known_error": "This sort of defect wasn't checked systematically, but donors' levels deeper than 0.1 eV were 0.3 eV from measured ones on average, and anion vacancies' 0.5 eV."}}, "run_times": {"this_property": ["Our DFT code, r²SCAN single point (12 atoms, 36 k-points): 15 s on 4 vCPUs (AMD EPYC).", "Our DFT code, r²SCAN single point (12 atoms, 120 k-points): 14 s on 16 vCPUs (AMD EPYC).", "Our DFT code, r²SCAN single point with band energies, 3 runs (12 atoms, 72 k-points): from 12 s (bands at 30 k-points) to 35 s (bands at 204 k-points) on 16 vCPUs (AMD EPYC), summing to 64 s.", "Our DFT code, HSE06 single point with band energies (12 atoms, 48 k-points, bands at 5 k-points): 3.3 min on 32 vCPUs (AMD EPYC).", "Our DFT code, HSE06 single point (12 atoms, 48 k-points): 2.1 min on 32 vCPUs (AMD EPYC).", "Our DFT code, r²SCAN single point with band energies (12 atoms, 60 k-points, bands at 4 k-points): 28 s on 4 vCPUs (AMD EPYC).", "Our DFT code, r²SCAN DFPT permittivity and Born charges with their ground state (12 atoms, 36 k-points): 7.5 min on 16 vCPUs (AMD EPYC).", "Our DFT code, r²SCAN DFPT Γ-point phonons with their ground state (12 atoms, 36 k-points): 67 s on 16 vCPUs (AMD EPYC).", "pydefect, finite-size charge corrections, 22 runs: 2 to 4 s each on 4 vCPUs, summing to 61 s.", "Its runs, timed or not, include those on the perfect crystal, and the semilocal search for the defect's structures."]}}